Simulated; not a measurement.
{"formula": "Ba2CuAl7", "space_group": "P-4m2", "property": "orbital make-up of the electronic states", "method": {"name": "r²SCAN, with Löwdin's projections of the states", "program": "our DFT code", "known_error": "In our tests on 61 crystals, our DFT code and VASP agreed within 0.05 eV on a centre and 1 point on a share nine times in ten, but another choice of orbitals often changes a share by 10 to 60% of itself, and typically moves a centre by 0.1 eV, or by 0.3 for an early metal's d and 0.7 for a metal's p."}, "notes": ["Our DFT code projects the states on free atoms' orbitals, made orthogonal by Löwdin's method, and our own script averages over energy, so counts and shares are approximate.", "A shell's centre is the mean energy of the middle 80% of its filled states, over all its element's atoms, and its marks are the means around their 10% and 90% points. Its count includes its share of the bonds, so a formally empty shell has one too.", "Energies are from the Fermi level, and states are counted down to −12 eV, or −17 for Ba 5p and Al 3p. A shell may have gaps between its marks, so its centre is a mean and needn't be a level. Weight in a distant band can pull a mark far out, and the centre too.", "Densities of states are of both spins, and are converged to about 5%, except beside narrow peaks and in dips. Those at the Fermi level are averaged over about 0.1 eV, so beside a steep edge they take in its tail.", "The rest of the states lies in shells that aren't named, such as most elements' outer s, or in no orbital, as between the atoms. Most metals' empty p shells aren't projected on, so their neighbours' counts and shares take in part of that weight.", "The empty d shell of Ba is projected on for the shares, and not for the counts.", "The d shell of Ba is wide enough to take in part of the neighbours' states, so its weight at the Fermi level can be too high.", "These states are calculated without spin–orbit coupling, which would split Ba 5p."], "structure": {"cell": {"a": 4.51, "c": 11.29}, "sites": [["Ba", "2g", 0, 0.5, 0.2468], ["Cu", "1a", 0, 0, 0], ["Al", "1b", 0.5, 0.5, 0], ["Al", "1c", 0.5, 0.5, 0.5], ["Al", "1d", 0, 0, 0.5], ["Al", "2g", 0, 0.5, 0.6349], ["Al", "2g", 0, 0.5, 0.8797]], "relaxed_in": "r²SCAN", "starting_structure": "a calculated one from the Alexandria database"}, "values": {"filled_shells": {"Ba 5p": {"electrons_per_atom": 5.9, "centre_eV": -13.28, "lower_mark_eV": -13.4, "upper_mark_eV": -11.9}, "Cu 3d": {"electrons_per_atom": 9.8, "centre_eV": -2.87, "lower_mark_eV": -3.3, "upper_mark_eV": -2.2}, "Al 3p": {"electrons_per_atom": 2.4, "centre_eV": -2.63, "lower_mark_eV": -7.0, "upper_mark_eV": -0.5}}, "states_at_the_fermi_level_per_eV_per_atom": 0.34, "mean_states_per_eV_per_atom_in_ranges_from_the_fermi_level": {"−1.5 to 0 eV": 0.5, "−0.3 to 0 eV": 0.43, "0 to 0.3 eV": 0.28, "0 to 1.5 eV": 0.32}, "shares_at_the_fermi_level_percent": {"Al 3p": 60, "Ba 5d": 24, "Cu 3d": 3, "the rest": 13}, "states_at_the_fermi_level_per_eV_per_atom_of_its_element": {"Ba 5d": 0.4, "Cu 3d": 0.11, "Al 3p": 0.29}}, "ground_state": {"method": "r²SCAN", "program": "our DFT code", "energy_above_hull_meV_per_atom": 61, "magnetic_order": "none"}, "notes_on_the_results": {"notes": ["Within 1.5 eV of the Fermi level the density of states, per eV and atom and averaged over about 0.1 eV, is highest (0.64) at −1.40 eV. Within 1.5 eV of the Fermi level it is lowest (0.18) at +0.65 eV."]}, "run_times": {"this_property": ["Our DFT code, r²SCAN single point with density of states, 2 runs (10 atoms, 256 k-points, 1,350-point k-mesh for the density of states): 22 to 26 s each on 16 vCPUs (AMD EPYC).", "Of these, the runs added for the analysis of the shells (methods run: r²SCAN) used 6.9 vCPU-minutes.", "Of these, the runs added for the analysis of the Fermi level (methods run: r²SCAN) used 5.9 vCPU-minutes.", "A calculation may also rest on runs that weren't added for it."]}}